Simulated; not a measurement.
{"formula": "HgCdTeS", "space_group": "R3m", "property": "relaxed structure and formation energy", "method": {"name": "r²SCAN+rVV10", "program": "dft", "known_error": "On compounds with a large volume per atom in our tests, it missed measured formation enthalpies by 0.06 eV per atom and volumes by 1.7% on average. Its competing phases and elements may have used any of our builds. Put on one zero, their energies agreed within 0.13 meV per atom in nine of ten, but about one magnetic run in fifty ended in another state."}, "notes": ["A learned potential took the relaxation's first steps, and DFT finished it. No distortion of lower symmetry was looked for, except any that an order of spins or orbitals brings, so the crystal may be unstable against one.", "The values with spin–orbit coupling rest on a further run, with no atom moved. All the others leave it out.", "The hull is built from a list of measured and predicted phases of these elements, in the same method. Most of those were relaxed by a learned potential and then loosely by DFT, which in a few left the potential's cell as it was.", "Our list of phases has no other structure of this formula, so none was compared."], "caution": "Some of these results are doubtful; see the notes after them.", "values": {"formation_energy_eV_per_atom": -0.389, "energy_above_hull_meV_per_atom": 85, "cohesive_energy_eV_per_atom": 2.3, "band_gap_eV": 0.0, "states_at_fermi_level_per_eV_per_atom": 0.006, "unenhanced_sommerfeld_coefficient_mJ_per_K2_per_mol_of_atoms": 0.014, "density_g_per_cm3": 6.6, "volume_Å3_per_atom": 29.74, "magnetic_order": "none", "formation_energy_with_spin_orbit_eV_per_atom": -0.398, "band_gap_with_spin_orbit_eV": 0.0, "states_at_fermi_level_with_spin_orbit_per_eV_per_atom": 0.0, "dimensions_of_bonding": 3, "is_polar": true, "nearest_neighbours_Å": {"Hg–S": 2.55, "Cd–S": 2.61, "Hg–Te": 2.77}, "neighbours": {"Hg": "1 S at 2.55 Å and 3 Te at 2.77 Å [HgSTe₃ tetrahedron, angles 104 to 114°]", "Cd": "3 S at 2.61 Å and 1 Te at 2.83 Å [CdS₃Te tetrahedron, angles 104 to 114°]", "Te": "3 Hg at 2.77 Å and 1 Cd at 2.83 Å", "S": "1 Hg at 2.55 Å and 3 Cd at 2.61 Å"}, "lowest_mixture_of_other_formulas": [{"formula": "CdS", "space_group": "P6_3mc", "share_of_atoms": 0.5, "formation_energy_eV_per_atom": -0.786, "structure_is_from": "the Materials Project"}, {"formula": "HgTe", "space_group": "F-43m", "share_of_atoms": 0.5, "formation_energy_eV_per_atom": -0.161, "structure_is_from": "the Materials Project"}], "energy_above_that_mixture_meV_per_atom": 85}, "structure": {"cell": {"a": 4.377, "c": 21.51}, "sites": [["Hg", "3a", 0, 0, 0], ["Cd", "3a", 0, 0, 0.482], ["Te", "3a", 0, 0, 0.6137], ["S", "3a", 0, 0, 0.1185]], "relaxed_in": "r²SCAN+rVV10", "before_relaxation": {"source": "a calculated one from the Alexandria database", "space_group": "R3m", "cell": {"a": 4.446, "c": 21.87}, "sites": [["Hg", "3a", 0, 0, 0], ["Cd", "3a", 0, 0, 0.4829], ["Te", "3a", 0, 0, 0.6141], ["S", "3a", 0, 0, 0.1184]]}}, "notes_on_the_results": {"notes": ["The states at the Fermi level are averaged over about 0.1 eV. The mesh of k-points doesn't resolve so few, so they and the Sommerfeld coefficient are only rough.", "Through its 3 Te and 1 S, Hg shares corners with 6 Hg (Hg–Te–Hg 104°) and 6 Cd. Through its 1 Te and 3 S, Cd shares corners with 6 Hg and 6 Cd (Cd–S–Cd 114°).", "The formation energy is relative to solid Hg, hcp Cd, trigonal Te and orthorhombic S₈.", "No lower state came from starting with parallel spins.", "Any gap is under 0.05 eV, as the valence and conduction bands touch or nearly do.", "With spin–orbit coupling it has no gap, as the valence and conduction bands touch. Without it there is none, as they touch.", "Its bands, in r²SCAN+rVV10, touch or overlap only slightly, and that functional can close a real gap."]}, "run_times": {"relaxation_and_ground_state": ["The learned potential PET-MAD, first guess at the structure, which DFT may not use (4 atoms): 13 s on 4 vCPUs (Intel Xeon).", "r²SCAN+rVV10 single point, 4 runs (4 atoms): from 4 s (256 k-points, light settings) to 10 s (256 k-points, spin-polarised, light settings) on 4 vCPUs, summing to 29 s.", "r²SCAN+rVV10 relaxation (4 atoms, 338 k-points, 5 steps): 12 s on 4 vCPUs (AMD EPYC 9R45).", "r²SCAN+rVV10 relaxation (4 atoms, 2,048 k-points, 4 steps): 4 s on one H100 GPU.", "r²SCAN+rVV10 single point with band energies, 3 runs (4 atoms, 392 k-points): from 10 s (bands at 3 k-points) to 31 s (bands at 663 k-points) on 4 vCPUs, summing to 53 s.", "r²SCAN+rVV10 single point with density of states (4 atoms, 1,323 k-points): 8 s on 16 vCPUs (AMD EPYC).", "r²SCAN+rVV10+SOC single point with density of states (4 atoms, 1,323 k-points): 33 s on 16 vCPUs (AMD EPYC).", "r²SCAN+rVV10+SOC single point with band energies (4 atoms, 1,323 k-points, bands at 9 k-points): 4 s on one H100 GPU.", "r²SCAN+rVV10+SOC single point with band energies (4 atoms, 1,323 k-points, with a search for the band edges over many further k-points): 62 s on 4 vCPUs (Intel Xeon 6975P-C).", "Together these used 22 vCPU-minutes and 8 s of an H100."]}}